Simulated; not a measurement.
{"formula": "NaPmTe2", "space_group": "R-3m", "property": "effective masses", "method": {"name": "r²SCAN+rVV10 without spin–orbit coupling or phonons, as the bare bands' conductivity masses, averaged over each edge's carriers at 300 K", "program": "Our DFT code and BoltzTraP2 26.3.1", "known_error": "We have no test with 4f electrons in the core, and in our tests against HSE06 with spin–orbit coupling, r²SCAN's mean masses were 8% off for the electrons of 12 semiconductors and 13% off for the holes of nine, which were mostly too light."}, "notes": ["A carrier's mass is the harmonic mean over directions.", "The distance to the next band is the least at one k-point, among the states within 0.1 eV of the edge.", "Spin–orbit coupling on its heavy atoms can change the masses markedly.", "Real 4f levels, which are left out, can lie within the gap, and then take the place of a band edge.", "Spin–orbit coupling splits a degenerate valence top, and can make the holes' density-of-states mass lighter.", "Coordinates of k are in the reciprocal axes of the conventional cell.", "The remaining notes are on the crystal's structure and ground state.", "Pm is calculated as trivalent, with its 4f electrons held in the core, so their moment and levels are left out. Its PAW file is pslibrary's, regenerated with an added f projector that was set by agreement with VASP.", "The gap in r²SCAN+rVV10 is typically 20 to 30% too narrow, by our tests.", "With spin–orbit coupling a gap in r²SCAN+rVV10 is usually too narrow, so it needn't be nearer the real one than the gap without.", "The ground state's values with spin–orbit coupling are our DFT code's without it, plus the changes that VASP finds in r²SCAN, since our DFT code can't add it with our PAW files that hold 4f electrons in the core."], "caution": "The crystal's structure or ground state is in some doubt; see the notes after the results.", "structure": {"cell": {"a": 4.487, "c": 22.311}, "sites": [["Na", "3a", 0, 0, 0], ["Pm", "3b", 0, 0, 0.5], ["Te", "6c", 0, 0, 0.2472]], "relaxed_in": "r²SCAN+rVV10", "starting_structure": "a calculated one from the Open Quantum Materials Database"}, "values": {"electron_mass_mₑ": 0.44, "electron_masses_by_direction_mₑ": {"in the ab plane": 0.39, "along c": 0.57}, "electron_density_of_states_mass_mₑ": 1.2, "effective_density_of_conduction_states_at_300_K_per_cm3": 3.2e+19, "conduction_bottom_at": "zone-boundary point k = (0, 0.5, 1)", "distance_to_the_next_conduction_band_eV": 2.13, "hole_mass_mₑ": 0.59, "hole_masses_by_direction_mₑ": {"in the ab plane": 0.45, "along c": 1.6}, "hole_density_of_states_mass_mₑ": 1.1, "effective_density_of_valence_states_at_300_K_per_cm3": 3e+19, "valence_top_at": "Γ", "distance_to_the_next_valence_band_eV": 0.0}, "ground_state": {"method": "r²SCAN+rVV10", "program": "our DFT code", "energy_above_hull_meV_per_atom": 0, "magnetic_order_without_4f_moments": "none"}, "notes_on_the_results": {"notes": ["Two bands meet at the valence top, to within 5 meV.", "The remaining notes are on the crystal's structure and ground state.", "The ground state's band edges weren't searched for again with spin–orbit coupling, so its gap with that may be too wide."]}, "run_times": {"this_property": ["Our DFT code, r²SCAN+rVV10 single point with band energies, 4 runs (4 atoms, 64 k-points): from 12 s (bands at 58 k-points) to 30 s (bands at 253 k-points) on 4 vCPUs (Intel Xeon), summing to 91 s.", "Our DFT code, r²SCAN+rVV10 single point with band energies, 2 runs (4 atoms, 64 k-points, bands at 320 k-points): 7 to 11 s each on 16 vCPUs (Intel Xeon).", "BoltzTraP2, band interpolation and Boltzmann transport (4 atoms, 4 bands, 755 irreducible k-points): 32 s on 4 vCPUs (Intel Xeon).", "Together these used 13 vCPU-minutes."]}}